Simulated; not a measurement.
{"material": "amorphous SnO₂", "defect": "Mo in place of Sn", "method": "These results are calculated by density functional theory, in the hybrid HSE06 unless a key names another functional. The film is modelled by 6 periodic cells, with no surface, which were chosen from 8 for a low energy and a wide gap. First the learned potential PET-MAD-S 1.6 quenched them from the melt at about 60 K/ps, with springs to keep hot anions from pairing. r²SCAN then aged each by keeping whichever of over 100 local disturbances lowered it, and r²SCAN+rVV10 relaxed it to zero stress. Plain r²SCAN then relaxed its atoms once more. Each site is a random Sn atom of a cell. The film only relaxes about the defect, and isn't melted or annealed with it, so an impurity that was there during growth may be bonded otherwise. Our plane-wave PAW DFT code relaxed each charge at fixed volume and spin, first in r²SCAN (500 eV) from distorted starts and from the neighbouring charges' structures, and then in HSE06 (450 eV) from the best of those, at the k-point (¼, ¼, ¼), with Γ too for the band edges. Spin–orbit coupling and zero-point motion are left out. Charged cells have Kumagai and Oba's correction, and vertical levels that of Gake et al., both in our own code, with the film's dielectric constants from perturbation theory in r²SCAN, at Γ in one to three of its cells.", "known_error": "In our tests, mostly on vacancies, H and main-group guests in oxides and nitrides, a site's thermodynamic level in HSE06 moved by 0.05 eV in VASP at the same structures (root mean square), by 0.2 in a cell four times as large, and by 0.2 with 60% more starts, which moved a mean of six sites by 0.1. Most hardly moved, and a few by 1 eV or more. Those starts moved HSE06's vertical levels by 0.4 eV, and formation energies in both HSE06 and r²SCAN by 0.2, apart from two sites in Si₃N₄. Where we compared them, HSE06's gaps of such cells lay from about 1.5 eV under measured ones (SiO₂ and AlN) to about 1 over (Nb₂O₅), so whether a level near an edge is in a real film's gap isn't settled.", "check_against_measurements": "In HSE06, eleven vertical levels in amorphous oxides were 0.9 eV from measured absorption, photoemission and detrapping energies (root mean square), which misses our bar of 0.6, though an absorption also has the attraction that these leave out. The error in a change was 1.2 eV, against 2.1 for predicting none. HSE06's thermodynamic levels in two silicate glasses failed against redox potentials in melts: under 80% of pairs were in order, and changes were worse than predicting none. A melt compensates each charge and these cells don't, and the errors follow the defect's charge, by about 1 eV for each unit.", "definitions": "A level is the Fermi level at which two relaxed charges are equal in energy, whatever barrier lies between them. A vertical level keeps the atoms of its first charge, and has no attraction between electron and hole. Each method's edges are its own highest filled and lowest empty levels of the same cell with nothing added. They can be tail states, and they and the film's own traps can lie on the miscoordinated atoms that a fast quench leaves. U is the level at which a charge gains an electron less that at which it loses one. It is given only at sites where every carrier is on or beside the defect, and the spin on the Mo changes in both steps with no bond between anions made or broken, so its mean needn't be the difference of the mean levels. A carrier counts as spread if under about half of it lies in a sphere of 15 atoms' volume. So small a cell can't hold a shallow, hydrogen-like state. A state with no unpaired electron is spin-restricted. Each method has its own state of each charge, which is the lowest that it found, except that one with a spread carrier has to be 0.7 eV lower to count, and one with a carrier trapped elsewhere 0.5 eV. Charges that weren't tried can be lower, as the film itself can trap further carriers. A bond is any contact within 0.45 Å of the covalent radii's sum that no third atom bridges at over 80°. Formation energies have the Fermi level at the method's own valence edge, and exchange atoms with bcc Mo and grey Sn. They leave out what the glass itself gained, where undoing the defect shows a gain. If the Mo held all the change, its formal valence would be the charge plus 4. An atom's spin or share is that in its Voronoi cell.", "charges_tried": ["+2", "+1", "0", "−1"], "site": "6 of 6", "place_angstrom": [5.05, 1.63, 0.93], "bonds_of_the_Sn_that_was_there_in_r2scan": "O at 1.98, O at 2.04, O at 2.08, O at 2.11, O at 2.11, O at 2.14 Å", "the_host_cells_atoms_by_number_of_bonds_in_r2scan": {"O": {"2": 8, "3": 61, "4": 1}, "Sn": {"5": 7, "6": 28}}, "structure_before_relaxing_made_from_the_r2scan_host": {"lattice_angstrom": [[11.036, -0.02, -0.331], [-0.02, 10.767, -0.171], [-0.331, -0.171, 11.378]], "positions_angstrom": {"O1": [4.85, 9.28, 6.89], "O2": [3.89, 9.91, 4.09], "O3": [2.71, 6.24, 3.47], "O4": [9.47, 9.41, 8.02], "O5": [6.16, 4.84, 8.57], "O6": [8.44, 7.43, 4.58], "O7": [1.76, 2.31, 2.91], "O8": [10.11, 1.2, 3.82], "O9": [5.57, 9.32, 1.49], "O10": [2.18, 9.19, 8.8], "O11": [1.41, 1.11, 9.73], "O12": [7.77, 2.54, 9.96], "O13": [6.33, 2.31, 7.04], "O14": [0.44, 9.58, 10.88], "O15": [3.7, 8.34, 10.75], "O16": [6.9, 0.8, 0.77], "O17": [3.95, 3.95, 4.07], "O18": [7.13, 0.04, 8.0], "O19": [1.82, 6.3, 9.83], "O20": [2.27, 10.71, 1.93], "O21": [5.94, 9.47, 9.78], "O22": [2.13, 7.87, 5.91], "O23": [10.85, 1.7, 0.72], "O24": [-0.2, 7.07, 3.4], "O25": [8.54, 2.58, 1.86], "O26": [10.04, 9.32, 5.06], "O27": [0.37, 2.41, 6.87], "O28": [5.15, 2.22, 10.38], "O29": [0.41, 4.64, 2.21], "O30": [4.96, 6.5, 1.28], "O31": [3.71, 0.07, 11.08], "O32": [8.27, 8.08, 1.56], "O33": [3.18, 2.52, 0.39], "O34": [0.71, 10.38, 7.2], "O35": [2.19, 5.55, 7.22], "O36": [7.56, 7.76, 10.46], "O37": [3.95, 7.14, 8.32], "O38": [6.51, 0.27, 5.11], "O39": [2.63, 3.28, 8.81], "O40": [7.45, 5.03, 0.3], "O41": [5.82, 8.35, 4.37], "O42": [4.09, 4.14, 6.58], "O43": [0.75, 4.85, 5.16], "O44": [4.21, 1.64, 5.51], "O45": [4.13, 0.46, 8.41], "O46": [6.8, 5.04, 5.98], "O47": [0.28, 3.77, 10.74], "O48": [0.1, 4.55, 8.33], "O49": [8.9, 5.67, 9.53], "O50": [8.75, 3.62, 7.44], "O51": [8.96, 1.18, 6.1], "O52": [8.42, 10.25, 10.65], "O53": [2.62, 5.11, 1.09], "O54": [7.68, 7.57, 7.45], "O55": [9.31, 3.83, 4.5], "O56": [1.39, 0.34, 4.61], "O57": [9.99, 1.33, 8.86], "O58": [6.19, 5.39, 3.31], "O59": [2.34, 7.82, 1.09], "O60": [9.43, 5.92, 6.42], "O61": [4.3, 4.95, 10.26], "O62": [8.78, 5.51, 2.22], "O63": [4.53, 6.48, 5.41], "O64": [-0.05, 7.38, 8.27], "O65": [10.6, 9.62, 1.99], "O66": [6.87, 2.84, 3.99], "O67": [7.91, 10.31, 2.98], "O68": [4.86, 1.07, 2.82], "O69": [10.82, 6.63, 0.1], "O70": [5.52, 3.57, 1.5], "Sn71": [4.28, 5.11, 2.45], "Sn72": [-0.12, 5.76, 9.91], "Sn73": [5.42, 0.49, 6.83], "Sn74": [8.78, 6.56, 0.27], "Sn75": [3.81, 5.01, 8.33], "Sn76": [3.31, 1.68, 9.77], "Sn77": [8.8, 1.57, 0.14], "Sn78": [7.35, 4.09, 2.28], "Sn79": [3.29, 6.45, 11.25], "Sn80": [0.55, 2.72, 8.95], "Sn81": [5.83, 10.04, 3.29], "Sn82": [1.43, 3.25, 1.09], "Sn83": [8.2, 1.77, 7.95], "Sn84": [-0.12, 0.58, 5.96], "Sn85": [6.14, 3.91, 10.3], "Sn86": [9.55, 7.96, 6.49], "Sn87": [3.93, 8.38, 5.34], "Sn88": [5.52, 3.35, 5.45], "Sn89": [7.88, 5.45, 7.72], "Sn90": [11.24, 10.25, 8.74], "Sn91": [9.36, 8.68, 3.19], "Sn92": [6.6, 6.61, 4.8], "Sn93": [8.15, 1.3, 4.24], "Sn94": [7.17, 9.48, 0.36], "Sn95": [10.37, 4.1, 6.19], "Sn96": [4.18, 9.2, 8.94], "Sn97": [2.78, 5.3, 5.3], "Sn98": [0.42, 0.61, 2.7], "Sn99": [1.91, 7.44, 7.88], "Sn100": [3.13, 1.02, 3.88], "Sn101": [2.59, 9.67, 0.28], "Sn102": [7.71, 9.14, 8.89], "Sn103": [1.22, 6.54, 2.03], "Sn104": [10.31, 5.11, 3.42], "Mo105": [5.05, 1.63, 0.93]}}, "gap_in_hse06_ev": 2.37, "gap_in_r2scan_ev": 1.29, "levels": [{"charges": "+2/+1", "above_valence_edge_in_hse06_ev": 2.05, "below_conduction_edge_in_hse06_ev": 0.32, "above_valence_edge_in_r2scan_ev": 1.43}, {"charges": "+1/0", "above_valence_edge_in_hse06_ev": 3.39, "below_conduction_edge_in_hse06_ev": -1.02, "above_valence_edge_in_r2scan_ev": 2.52, "notes_on_hse06": ["Here it lies above the conduction edge, so charge 0 is at best metastable."]}, {"charges": "0/−1", "above_valence_edge_in_hse06_ev": 3.25, "below_conduction_edge_in_hse06_ev": -0.88, "notes_on_hse06": ["Here it lies above the conduction edge, so charge −1 is at best metastable."]}, {"charges": "+1/−1", "above_valence_edge_in_hse06_ev": 3.32, "below_conduction_edge_in_hse06_ev": -0.95, "notes_on_hse06": ["Here it lies above the conduction edge, so charge −1 is at best metastable."]}], "vertical_levels": [{"from_charge": "+1", "to_charge": "+2", "above_valence_edge_in_hse06_ev": 0.98, "below_conduction_edge_in_hse06_ev": 1.39}, {"from_charge": "0", "to_charge": "+1", "above_valence_edge_in_hse06_ev": 1.68, "below_conduction_edge_in_hse06_ev": 0.69}, {"from_charge": "−1", "to_charge": "0", "above_valence_edge_in_hse06_ev": 2.28, "below_conduction_edge_in_hse06_ev": 0.1}], "u_by_charge_in_hse06_ev": {"+1": 1.34, "0": -0.14}, "states_in_hse06": [{"charge": "+2", "unpaired_electrons": 0, "lowest_of_the_charges_tried_at_fermi_levels": "below 2.05 eV", "formation_energy_in_r2scan_ev": -3.97, "correction_included_in_hse06_ev": 0.38, "bonds_of_the_added_Mo": "O at 1.69, O at 1.82, O at 1.90, O at 2.01, O at 2.03, O at 2.11 Å", "unpaired_electrons_tried_in_either_method": [0], "starts": {"HSE06": 1, "r²SCAN": 6}, "largest_force_ev_per_angstrom": 0.045, "relaxed_positions_of_atoms_that_moved_over_0.15_angstrom": {"O4": [9.45, 9.6, 8.0], "O10": [2.32, 9.13, 8.55], "O12": [7.59, 2.62, 9.84], "O14": [0.53, 9.46, 10.8], "O16": [6.46, 0.96, 0.83], "O21": [5.97, 9.31, 9.82], "O22": [2.27, 7.59, 5.85], "O23": [11.01, 1.72, 0.73], "O25": [8.48, 2.54, 1.39], "O28": [5.0, 2.29, 10.45], "O31": [3.72, 0.15, 11.26], "O34": [0.76, 10.6, 7.18], "O36": [7.87, 7.91, 10.52], "O52": [8.24, 10.49, 10.72], "O55": [9.3, 3.97, 4.57], "O57": [9.79, 1.57, 9.14], "O58": [6.27, 5.31, 3.2], "O60": [9.49, 6.02, 6.61], "O62": [8.87, 5.38, 2.12], "O64": [0.06, 7.83, 8.06], "O68": [4.67, 1.06, 2.68], "Sn72": [-0.11, 5.53, 10.13], "Sn77": [9.24, 1.79, -0.3], "Sn78": [7.41, 4.0, 2.15], "Sn90": [11.44, 9.87, 8.59], "Sn94": [7.32, 9.44, 0.42], "Sn96": [4.27, 9.07, 8.88]}}, {"charge": "+1", "unpaired_electrons": 1, "carriers": "on or beside the defect", "lowest_of_the_charges_tried_at_fermi_levels": "above 2.05 eV", "formation_energy_in_r2scan_ev": -2.54, "correction_included_in_hse06_ev": 0.08, "bonds_of_the_added_Mo": "O at 1.71, O at 1.97, O at 1.98, O at 2.05, O at 2.05, O at 2.10 Å", "atoms_with_most_spin": [{"atom": "Mo105", "spin": 0.8}], "unpaired_electrons_tried_in_either_method": [1], "starts": {"HSE06": 1, "r²SCAN": 7}, "largest_force_ev_per_angstrom": 0.043, "relaxed_positions_of_atoms_that_moved_over_0.15_angstrom": {"O4": [9.45, 9.61, 8.01], "O10": [2.32, 9.14, 8.54], "O12": [7.6, 2.64, 9.86], "O14": [0.53, 9.44, 10.79], "O16": [6.46, 0.8, 0.81], "O22": [2.28, 7.59, 5.85], "O23": [11.01, 1.73, 0.73], "O25": [8.46, 2.55, 1.38], "O26": [9.94, 9.43, 5.05], "O34": [0.76, 10.62, 7.17], "O36": [7.84, 7.93, 10.52], "O52": [8.26, 10.49, 10.72], "O55": [9.31, 3.99, 4.58], "O57": [9.79, 1.59, 9.13], "O60": [9.49, 6.04, 6.62], "O62": [8.87, 5.4, 2.14], "O64": [0.07, 7.85, 8.04], "Sn72": [-0.12, 5.54, 10.13], "Sn77": [9.24, 1.8, -0.29], "Sn78": [7.41, 4.01, 2.16], "Sn83": [8.1, 1.89, 7.93], "Sn90": [11.44, 9.88, 8.58]}}, {"charge": "0", "unpaired_electrons": 2, "carriers": "on or beside the defect", "formation_energy_in_r2scan_ev": -0.03, "bonds_of_the_added_Mo": "O at 1.91, O at 2.00, O at 2.02, O at 2.03, O at 2.10, O at 2.16 Å", "atoms_with_most_spin": [{"atom": "Mo105", "spin": 1.56}], "other_minima": [{"uncorrected_energy_over_this_in_hse06_ev": -0.36, "unpaired_electrons": 2, "carriers": "some away from the defect"}, {"uncorrected_energy_over_this_in_hse06_ev": 0.23, "unpaired_electrons": 0}], "unpaired_electrons_tried_in_either_method": [0, 2], "starts": {"HSE06": 3, "r²SCAN": 8}, "largest_force_ev_per_angstrom": 0.026}, {"charge": "−1", "unpaired_electrons": 3, "carriers": "on or beside the defect", "correction_included_in_hse06_ev": 0.11, "bonds_of_the_added_Mo": "O at 2.03, O at 2.08, O at 2.09, O at 2.10, O at 2.15, O at 2.22 Å", "atoms_with_most_spin": [{"atom": "Mo105", "spin": 2.36}, {"atom": "O68", "spin": 0.1, "from_the_added_atom_angstrom": 2.0, "bonds": "Sn at 2.00, Mo at 2.03, Sn at 2.10 Å"}], "other_minima": [{"uncorrected_energy_over_this_in_hse06_ev": -0.08, "unpaired_electrons": 3, "carriers": "some away from the defect"}, {"uncorrected_energy_over_this_in_hse06_ev": -0.06, "unpaired_electrons": 1, "carriers": "some spread over the cell"}], "unpaired_electrons_tried_in_either_method": [1, 3], "starts": {"HSE06": 5, "r²SCAN": 11}, "largest_force_ev_per_angstrom": 0.042}]}